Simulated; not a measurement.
{"series": "A molecule breaks one of a surface atom's bonds (the etchant: Br₂; the proton's relay: none; the atom's end groups: Br₃; the atom's bonds to the solid: 1; the earlier steps: 2 × HBr; the kind of bond: one to the solid)", "what_changes": "the surface and its site", "about": "These values are gathered from the members' own records, and the series may have further members that aren't given here. A pair of members is compared in the methods that have both. The methods disagree on it if two put it in opposite orders, each by more than any stated margin, and it's otherwise too close to tell if one is within that margin. Signs are counted likewise. A percentage is null where the mean size is within the margin. Agreement between methods doesn't show that they're right.", "quantities": [{"quantity": "the adsorption energy, in eV", "methods_and_checks": ["Plane-wave PAW DFT on slabs in VASP 6.6.1, with no zero-point terms. A learned potential proposed the structures, r²SCAN+rVV10 converged them, and any other method is a single point on those. Where 17 saddles from the same search were set against experiments, mostly for small molecules on silicon and metals, r²SCAN+rVV10's energy from the gas was off by 0.38 eV on average (70% of their mean size), and too low in 16. Against seven measured activation energies of eliminations from silanes, halodisilanes and germanes in the gas, r²SCAN+rVV10 with zero-point terms was off by 0.18 eV on average (8%), and missed our mark on the changes between like reactions (0.28 eV off, or about 100% of their mean size). On those molecules ωB97M-V (7%) and CCSD(T) (5%) met our marks. The highest step of one atom's removal didn't predict the measured activation energies of eight whole etches of Si and SiO₂, and missed our mark. Three of those, all by halogens or their atoms, had a stage for which no path to a stable product was found, and the other five were off by 0.8 eV on average (about 80%). These checks, and any counts of repeated searches, are from calculations in our DFT code, another code. The quickest 26 of 28 steps that were searched afresh in both codes had the same sort of outcome, though in one a search found only a part of the path. Their r²SCAN+rVV10 barriers and other energies differed by a mean 0.018 eV (under 2%), and by at most 0.05 eV but for two reaction energies (0.13 and 0.28 eV), whose searches probably found different products. The other 2 weren't compared. RPBE has no dispersion term, so can put a state that dispersion binds, as it does a large adsorbed molecule, far too high. The methods' agreement is therefore also counted without it."], "members": [{"member": "Si(100)-(2×1), with one H on each dimer atom; site 1; (*Si)SiBr₃; bond to *Si (a back bond)", "note": "Its own record lists a doubt. A search for the etchant's first reaction there has a record of its own. Earlier steps left its group in a pit, and the value includes the relief of any strain there.", "r²SCAN+rVV10": -0.35, "HSE06-D3(BJ)": -0.4, "rev-vdW-DF2": -0.38, "RPBE": 0.12}, {"member": "Si(111), with one H on each top Si atom; site 1; (*Si)SiBr₃; bond to *Si (a back bond)", "note": "Its own record lists a doubt. A search for the etchant's first reaction there has a record of its own. Earlier steps left its group in a pit, and the value includes the relief of any strain there.", "r²SCAN+rVV10": -0.34, "HSE06-D3(BJ)": -0.41, "rev-vdW-DF2": -0.38, "RPBE": 0.06}], "agreement": {"margin": 0.03, "all methods but RPBE": {"on_each_member's_sign": {"agree": 2, "disagree": 0}, "on_each_pair's_order": {"agree": 0, "disagree": 0, "too_close_to_tell": 1}}, "all methods": {"on_each_member's_sign": {"agree": 0, "disagree": 2}, "on_each_pair's_order": {"agree": 0, "disagree": 0, "too_close_to_tell": 1}}, "HSE06-D3(BJ) against r²SCAN+rVV10": {"on_each_member's_sign": {"agree": 2, "disagree": 0}, "on_each_pair's_order": {"agree": 0, "disagree": 0, "too_close_to_tell": 1}, "mean_difference": -0.06, "mean_absolute_difference_as_percent_of_the_mean_size": 17.4, "mean_absolute_difference_in_changes_between_members_as_percent_of_their_mean_size": null}, "rev-vdW-DF2 against r²SCAN+rVV10": {"on_each_member's_sign": {"agree": 2, "disagree": 0}, "on_each_pair's_order": {"agree": 0, "disagree": 0, "too_close_to_tell": 1}, "mean_difference": -0.035, "mean_absolute_difference_as_percent_of_the_mean_size": 10.1, "mean_absolute_difference_in_changes_between_members_as_percent_of_their_mean_size": null}, "RPBE against r²SCAN+rVV10": {"on_each_member's_sign": {"agree": 0, "disagree": 2}, "on_each_pair's_order": {"agree": 0, "disagree": 0, "too_close_to_tell": 1}, "mean_difference": 0.435, "mean_absolute_difference_as_percent_of_the_mean_size": 126.1, "mean_absolute_difference_in_changes_between_members_as_percent_of_their_mean_size": null}}}, {"quantity": "the reaction energy, in eV", "methods_and_checks": ["Plane-wave PAW DFT on slabs in VASP 6.6.1, with no zero-point terms. A learned potential proposed the structures, r²SCAN+rVV10 converged them, and any other method is a single point on those. Where 17 saddles from the same search were set against experiments, mostly for small molecules on silicon and metals, r²SCAN+rVV10's energy from the gas was off by 0.38 eV on average (70% of their mean size), and too low in 16. Against seven measured activation energies of eliminations from silanes, halodisilanes and germanes in the gas, r²SCAN+rVV10 with zero-point terms was off by 0.18 eV on average (8%), and missed our mark on the changes between like reactions (0.28 eV off, or about 100% of their mean size). On those molecules ωB97M-V (7%) and CCSD(T) (5%) met our marks. The highest step of one atom's removal didn't predict the measured activation energies of eight whole etches of Si and SiO₂, and missed our mark. Three of those, all by halogens or their atoms, had a stage for which no path to a stable product was found, and the other five were off by 0.8 eV on average (about 80%). These checks, and any counts of repeated searches, are from calculations in our DFT code, another code. The quickest 26 of 28 steps that were searched afresh in both codes had the same sort of outcome, though in one a search found only a part of the path. Their r²SCAN+rVV10 barriers and other energies differed by a mean 0.018 eV (under 2%), and by at most 0.05 eV but for two reaction energies (0.13 and 0.28 eV), whose searches probably found different products. The other 2 weren't compared. RPBE has no dispersion term, so can put a state that dispersion binds, as it does a large adsorbed molecule, far too high. The methods' agreement is therefore also counted without it."], "members": [{"member": "Si(100)-(2×1), with one H on each dimer atom; site 1; (*Si)SiBr₃; bond to *Si (a back bond)", "note": "Its own record lists a doubt. A search for the etchant's first reaction there has a record of its own. Earlier steps left its group in a pit, and the value includes the relief of any strain there.", "r²SCAN+rVV10": -2.5, "HSE06-D3(BJ)": -2.17, "rev-vdW-DF2": -2.17, "RPBE": -2.96}, {"member": "Si(111), with one H on each top Si atom; site 1; (*Si)SiBr₃; bond to *Si (a back bond)", "note": "Its own record lists a doubt. A search for the etchant's first reaction there has a record of its own. Earlier steps left its group in a pit, and the value includes the relief of any strain there.", "r²SCAN+rVV10": -2.64, "HSE06-D3(BJ)": -2.33, "rev-vdW-DF2": -2.3, "RPBE": -2.94}], "agreement": {"margin": 0.03, "all methods but RPBE": {"on_each_member's_sign": {"agree": 2, "disagree": 0}, "on_each_pair's_order": {"agree": 1, "disagree": 0}}, "all methods": {"on_each_member's_sign": {"agree": 2, "disagree": 0}, "on_each_pair's_order": {"agree": 0, "disagree": 0, "too_close_to_tell": 1}}, "HSE06-D3(BJ) against r²SCAN+rVV10": {"on_each_member's_sign": {"agree": 2, "disagree": 0}, "on_each_pair's_order": {"agree": 1, "disagree": 0}, "mean_difference": 0.32, "mean_absolute_difference_as_percent_of_the_mean_size": 12.5, "mean_absolute_difference_in_changes_between_members_as_percent_of_their_mean_size": 14.3}, "rev-vdW-DF2 against r²SCAN+rVV10": {"on_each_member's_sign": {"agree": 2, "disagree": 0}, "on_each_pair's_order": {"agree": 1, "disagree": 0}, "mean_difference": 0.335, "mean_absolute_difference_as_percent_of_the_mean_size": 13.0, "mean_absolute_difference_in_changes_between_members_as_percent_of_their_mean_size": 7.1}, "RPBE against r²SCAN+rVV10": {"on_each_member's_sign": {"agree": 2, "disagree": 0}, "on_each_pair's_order": {"agree": 0, "disagree": 0, "too_close_to_tell": 1}, "mean_difference": -0.38, "mean_absolute_difference_as_percent_of_the_mean_size": 14.8, "mean_absolute_difference_in_changes_between_members_as_percent_of_their_mean_size": 114.3}}}]}